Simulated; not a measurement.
{"reaction": "Sb(SiH3)3 → Sb(SiH3)2 + SiH3", "what": "Loss of SiH3 from tris(silyl)antimony as a radical, in the gas", "ligands": {"SiH3": "silyl"}, "about": "Each species is calculated as one uncharged molecule in vacuum, in its lowest form found, whatever its form in a real solid, liquid or vapour. Molecules are chosen to fill series, and some have never been made.", "series": ["Loss of SiH3 from M(SiH3)3 as a radical, in the gas", "Loss of X from SbX3 as a radical, in the gas", "Loss of SiH3 from Sb(SiH3)Z2 as a radical, in the gas"], "method": {"program": "The DFT code, in Gaussian basis sets, with all electrons and scalar relativity (X2C).", "structures": "Shapes, conformers and spins were searched with the learned potential OrbMol-v2. The lowest few of each spin were then relaxed in PBE0-D3(BJ), which also gave the harmonic vibrations. That used x2c-TZVPPall on C and H, and the energies' basis on other atoms.", "energies": "Single points on those structures, each with a search for lower electronic states, in x2c-TZVPPall (quadruple zeta from K on) with added diffuse functions, and with no counterpoise correction. Open shells are unrestricted, and so is a singlet where that lowers it. Each species has the spin that is lowest in ωB97M-V, which is the main method. ωB97M(2) is a double hybrid.", "CCSD(T)": "On restricted Hartree–Fock orbitals, in x2c-TZVPPall, plus MP2's change on going to x2c-QZVPPall with added diffuse functions. Hf to Hg instead have cc-pwCVTZ-PP and cc-pwCVQZ-PP, with core potentials. The valence is correlated, with any shells just under it, and the rest is frozen. It isn't extrapolated to a complete basis.", "thermal_terms": "An ideal gas at 1 bar, of rigid rotors with PBE0-D3(BJ)'s unscaled harmonic vibrations. The entropy of modes under about 100 cm⁻¹ is damped by Grimme's formula. Only one conformer counts, so entropies and free energies of floppy molecules are rough. All the methods share these terms, and the spin–orbit shift.", "charges_and_bond_orders": "Intrinsic charges and spin populations come from the DFT code's own form of intrinsic atomic orbitals, and bond orders are Wiberg–Mayer indices in similar orbitals.", "spin_orbit_coupling": "Its shift is that of self-consistent two-component PBE0, in a triple-zeta basis with spin–orbit core potentials on heavy atoms. A light degenerate radical has its first-order lowering instead, and a free F, Cl or Br atom has its hydride's shift plus that lowering (an atom's from the DFT code's built-in PBE atom)."}, "check_against_measurements": "On 36 measured main-group bond enthalpies (nearly all to H, halogens or alkyls, and none of them to Ga or In), ωB97M-V is off by a mean of 10 kJ/mol (3.1%), and passes the marks that were set beforehand. Its changes between like molecules are 18% off, and 40 of the 40 clear ones have the right sign. The other methods' mean errors are PBE0-D3(BJ) 4.7% on 39, r²SCAN-D4 5.4% on 39, ωB97M(2) 3.3%, CCSD(T) 3.3% on 38. Cases that the two ωB97M functionals were probably fitted to don't count for those.", "check_of_the_search": "Of 139 random reactions that were searched again, with 2.5 times the effort and other random starts, 0 of 263 species and 2 of 32 saddles came out over 4 kJ/mol lower. The largest fall in a barrier was 41 kJ/mol (13%). The reaction enthalpies moved by a mean of 0.1 kJ/mol (0.04%). That leaves out 1 whose repeat hadn't ended.", "products_less_reactants": {"enthalpy_at_298_K_kJ_per_mol": {"ωB97M-V": 250.8, "PBE0-D3(BJ)": 248.6, "r²SCAN-D4": 233.8, "ωB97M(2)": 255.6, "CCSD(T)": 249.5}, "agreement": "The 5 values agree on its sign. They span 22 kJ/mol, or 9% of ωB97M-V's.", "its_parts_kJ_per_mol": {"ωB97M-V electronic energy": 261.1, "spin–orbit shift": -1.1, "PBE0-D3(BJ) zero-point energy": -11.2, "heating to 298 K": 2.1}, "PBE0-D3(BJ)_entropy_at_298_K_J_per_mol_K": 166, "ωB97M-V_Gibbs_energy_at_1_bar_kJ_per_mol": {"298 K": 201, "500 K": 166, "700 K": 132}, "D3(BJ)_dispersion's_part_of_PBE0's_value_kJ_per_mol": 12.9}, "the_broken_bond_in_PBE0-D3(BJ)": {"ligand": "SiH3", "distances_Å": {"Sb–Si": 2.566}, "bond_order": 1.0, "relaxed_force_constant_N_per_m": 138, "ligand's_intrinsic_charge_e": 0.01, "ligand's_Bader_charge_e": 0.07, "electronic_energy_to_part_the_unrelaxed_fragments_kJ_per_mol": 260, "their_relaxation_afterwards_kJ_per_mol": {"the rest": -1, "the ligand": -1}}, "ceilings_on_the_rate": {"method": "A rough ceiling, as no path was searched: the equilibrium constant, times the rate at which the two products would rejoin if every collision of hard spheres 5 Å across did so, and at most kT/h. A barrier to rejoining, a change of spin or the need to line up makes the real rate lower, perhaps by powers of ten. It's the forward rate alone, in the high-pressure limit, so a small molecule at a reactor's pressure can be far slower, and a surface far faster. The rates aren't checked against measurements, and an error of 10 kJ/mol changes one 8-fold at 300 °C. The methods share their entropies, whose error can be tenfold too, and isn't in the spread.", "200 °C": {"log10_of_the_rate_per_s": {"ωB97M-V": -9.0, "PBE0-D3(BJ)": -8.7, "r²SCAN-D4": -7.1, "ωB97M(2)": -9.5, "CCSD(T)": -8.8}, "spread_across_methods_in_powers_of_ten": 2.4, "in_ωB97M-V": {"set_by": "the products' parting", "ΔH_kJ_per_mol": 249, "log10_of_the_prefactor_of_exp(−ΔH/RT)_per_s": 18.5}}, "300 °C": {"log10_of_the_rate_per_s": {"ωB97M-V": -4.2, "PBE0-D3(BJ)": -4.0, "r²SCAN-D4": -2.6, "ωB97M(2)": -4.6, "CCSD(T)": -4.0}, "spread_across_methods_in_powers_of_ten": 2.0, "in_ωB97M-V": {"set_by": "the products' parting", "ΔH_kJ_per_mol": 248, "log10_of_the_prefactor_of_exp(−ΔH/RT)_per_s": 18.4}}, "400 °C": {"log10_of_the_rate_per_s": {"ωB97M-V": -0.8, "PBE0-D3(BJ)": -0.6, "r²SCAN-D4": 0.5, "ωB97M(2)": -1.1, "CCSD(T)": -0.7}, "spread_across_methods_in_powers_of_ten": 1.7, "in_ωB97M-V": {"set_by": "the products' parting", "ΔH_kJ_per_mol": 247, "log10_of_the_prefactor_of_exp(−ΔH/RT)_per_s": 18.4}}}, "species": [{"species": "Sb(SiH3)3", "name": "tris(silyl)antimony", "formula": "H9SbSi3", "spin": "singlet", "starts_relaxed": {"by the learned potential": 16, "by DFT, until clearly higher": 2}, "in_PBE0-D3(BJ)": {"bonds_to_the_centre": [{"ligand": "SiH3", "count": 3, "distances_Å": {"Sb–Si": 2.566}, "bond_order": 1.0, "relaxed_force_constant_N_per_m": 138, "ligand's_intrinsic_charge_e": 0.01}], "angles_degrees": {"Si–Sb–Si": [90]}, "centre's_charge_e": {"intrinsic": -0.03, "Bader": -0.22}, "dipole_moment_D": 0.07, "highest_filled_level_eV": -7.13, "orbital_gap_eV": 6.39, "zero_point_energy_kJ_per_mol": 195.0, "entropy_at_298_K_J_per_mol_K": 411, "strongest_harmonic_infrared_bands_[cm⁻¹,km/mol]": [[844, 895], [895, 141], [938, 218], [2200, 176], [2219, 478]], "atoms_Å": "Sb 0.000 0.000 0.000; Si 2.277 -0.310 1.142; H 2.538 0.767 2.134; H 3.349 -0.286 0.113; H 2.307 -1.623 1.836; Si -0.968 0.892 2.203; H -0.159 2.024 2.727; H -2.362 1.355 1.984; H -0.978 -0.200 3.212; Si 0.674 2.387 -0.658; H 1.486 3.031 0.408; H -0.549 3.198 -0.890; H 1.468 2.348 -1.914"}}, {"species": "Sb(SiH3)2", "name": "bis(silyl)antimony", "formula": "H6SbSi2", "spin": "doublet", "⟨S²⟩_in_ωB97M-V": 0.754, "starts_relaxed": {"by the learned potential": 16, "by DFT, until clearly higher": 2}, "in_PBE0-D3(BJ)": {"bonds_to_the_centre": [{"ligand": "SiH3", "count": 2, "distances_Å": {"Sb–Si": 2.565}, "bond_order": 1.02, "relaxed_force_constant_N_per_m": 138, "ligand's_intrinsic_charge_e": 0.0}], "angles_degrees": {"Si–Sb–Si": [88]}, "centre's_charge_e": {"intrinsic": 0.0, "Bader": -0.12}, "centre's_intrinsic_spin_population": 0.99, "dipole_moment_D": 0.13, "highest_filled_level_eV": -6.42, "orbital_gap_eV": 3.0, "zero_point_energy_kJ_per_mol": 128.3, "entropy_at_298_K_J_per_mol_K": 361, "strongest_harmonic_infrared_bands_[cm⁻¹,km/mol]": [[840, 446], [879, 237], [931, 84], [2197, 127], [2215, 325]], "atoms_Å": "Sb 0.000 0.000 0.000; Si 1.347 2.043 0.767; H 1.964 1.789 2.097; H 2.431 2.327 -0.211; H 0.469 3.238 0.868; Si 2.083 -1.427 0.454; H 3.279 -0.836 -0.205; H 2.338 -1.499 1.918; H 1.886 -2.806 -0.064"}}, {"species": "SiH3", "name": "silyl radical", "formula": "H3Si", "smiles": "[SiH3]", "spin": "doublet", "⟨S²⟩_in_ωB97M-V": 0.751}], "run_times": ["search over shapes, conformers and spins, with the learned potential OrbMol-v2, 3 runs (4 to 13 atoms): 11 to 39 s each on 4 vCPUs (AMD EPYC).", "PBE0-D3(BJ) relaxations and vibrations, in the DFT code (13 atoms): 155 s on 8 vCPUs (AMD EPYC).", "single points in four functionals, with PBE0's charges and bond orders, in the DFT code (13 atoms): 77 s on 8 vCPUs (AMD EPYC).", "PBE0-D3(BJ) relaxations and vibrations, in the DFT code, 2 runs (4 to 9 atoms): 9 to 303 s each on 4 vCPUs (AMD EPYC).", "single points in four functionals, with PBE0's charges and bond orders, in the DFT code, 2 runs (4 to 9 atoms): 11 to 95 s each on 4 vCPUs (AMD EPYC).", "PBE0 single points without and with spin–orbit coupling, in the DFT code, 3 runs (4 to 13 atoms): 4 to 40 s each on 4 vCPUs (AMD EPYC).", "CCSD(T) in a triple-zeta basis, and MP2 in a quadruple-zeta one, in the DFT code (13 atoms): 38 s on 16 vCPUs (AMD EPYC).", "CCSD(T) in a triple-zeta basis, and MP2 in a quadruple-zeta one, in the DFT code (9 atoms): 80 s on 8 vCPUs (AMD EPYC).", "CCSD(T) in a triple-zeta basis, and MP2 in a quadruple-zeta one, in the DFT code (4 atoms): 4 s on 4 vCPUs (AMD EPYC).", "PBE0-D3(BJ) single points of the two unrelaxed fragments, in the DFT code (9 atoms): 10 s on 4 vCPUs (AMD EPYC)."]}